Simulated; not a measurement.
{"formula": "CaMgPd2", "space_group": "P4/mmm", "property": "electric field gradients and quadrupole couplings", "method": {"name": "r²SCAN", "program": "our DFT code", "known_error": "In our tests on 74 crystals, 83 quadrupole couplings of various elements lay typically 10% from the measured ones, and within 25% four times in five, though small ones can be far off."}, "notes": ["The gradients are for atoms at rest. Vzz is the tensor's principal value of largest size. A coupling is the size of eQVzz/h, for the isotope's tabulated quadrupole moment Q (Stone, IAEA, INDC(NDS)-0833, 2021).", "The gradient at Pd is what is left of large parts that cancel. In our repeats of gradients over 0.3 × 10²¹ V/m² that passed our other checks, our DFT code's and VASP's sizes differed by over a quarter at 3 of 36 sites of Pd and 12 of 55 of Pt."], "caution": "Some of these results are doubtful; see the notes after them.", "values": {"sites": {"Ca": {"Vzz_1e21_V_per_m2": -2.14, "asymmetry": 0.0, "isotope": "43Ca", "quadrupole_coupling_size_MHz": 2.12, "highest_NQR_line_MHz": 0.453}, "Mg": {"Vzz_1e21_V_per_m2": 0.03}, "Pd": {"Vzz_1e21_V_per_m2": 2.0, "asymmetry": 0.0, "isotope": "105Pd", "quadrupole_coupling_size_MHz": 32.0, "highest_NQR_line_MHz": 9.59}}}, "structure": {"cell": {"a": 3.296, "c": 6.816}, "sites": [["Ca", "1a", 0, 0, 0], ["Mg", "1b", 0, 0, 0.5], ["Pd", "2h", 0.5, 0.5, 0.2839]], "relaxed_in": "r²SCAN", "starting_structure": "a calculated one from the Alexandria database"}, "ground_state": {"method": "r²SCAN", "program": "our DFT code", "energy_above_hull_meV_per_atom": 50, "magnetic_order": "none"}, "notes_on_the_results": {"notes": ["At Mg, a coarser mesh of k-points changes the gradient by 19%.", "At Ca and Pd, a coarser mesh of k-points may change the gradient by up to a quarter, or by 0.04 × 10²¹ V/m² where it is small.", "At Mg the asymmetry comes out as 0.00, with Vzz along c, and 25Mg's coupling and highest NQR line as 0.131 and 0.039 MHz. Only Vzz is given as a value, and it shows only that the gradient is near zero, since in a metal so small a one may be mostly the k-mesh's noise."]}, "run_times": {"this_property": ["Our DFT code, r²SCAN single point with electric field gradients (4 atoms, 13,750 k-points): 15 s on 16 vCPUs (AMD EPYC).", "Our DFT code, r²SCAN single point with electric field gradients (4 atoms, 5,184 k-points): 20 s on 4 vCPUs (AMD EPYC).", "Together these used 5.3 vCPU-minutes."]}}